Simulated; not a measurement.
{"formula": "Ni5Ir4Ga4", "space_group": "I4/m", "property": "plasma frequency and Fermi velocity", "method": {"name": "r²SCAN", "program": "The DFT code and BoltzTraP2 26.3.1", "known_error": "In our tests on 28 metals, its plasma frequencies missed the measured ones by 13% in the median and were mostly too high, most of all in the magnets Fe and FeSn, at 1.7 and 2.6 times the measured."}, "notes": ["BoltzTraP2 interpolated the bands from 527 irreducible k-points. The sums over the Fermi surface are at 300 K, without spin–orbit coupling. The plasma frequency is Drude's, unscreened. All electrons are taken to have one mean free path λ, which isn't calculated. Correlations that make electrons heavier are left out.", "These are the figures of the magnetic order that is given, and can change much with that order."], "caution": "The crystal's structure or ground state is in some doubt; see the notes after the results.", "values": {"plasma_frequency_eV": 2.87, "rms_fermi_velocity_1e5_m_per_s": 2.54, "resistivity_times_mean_free_path_1e-16_ohm_m2": 17.9, "lowest_plasma_frequency_eV": 2.78, "highest_plasma_frequency_eV": 3.03, "resistivity_times_mean_free_path_along_best_axis_1e-16_ohm_m2": 13.9, "resistivity_times_mean_free_path_along_worst_axis_1e-16_ohm_m2": 20.9, "spin_polarisation_of_current_percent": 30}, "structure": {"cell": {"a": 9.32, "c": 3.797}, "sites": [["Ni", "2a", 0, 0, 0], ["Ni", "8h", 0.3171, 0.4577, 0], ["Ir", "8h", 0.0884, 0.6167, 0], ["Ga", "8h", 0.14, 0.221, 0]], "relaxed_in": "r²SCAN", "starting_structure": "a calculated one from the Alexandria database"}, "ground_state": {"method": "r²SCAN", "program": "dft", "energy_above_hull_meV_per_atom": 49, "magnetic_order": "ferromagnetic"}, "notes_on_the_results": {"notes": ["The plasma frequency is 2.78 eV in the ab plane and 3.03 along c, with a root mean square of 2.87.", "The resistivity times λ is 20.9 × 10⁻¹⁶ Ω m² in the ab plane and 13.9 along c, with a harmonic mean of 17.9.", "The mean plasma frequency is 2.31 eV for the majority spin and 1.69 eV for the minority spin, which add in squares. In these sums the two spins have 0.20 and 0.42 states per eV and atom, with root-mean-square velocities of 3.65 and 1.81 × 10⁵ m/s. With one relaxation time, the current's spin polarisation is 30%, in favour of the majority spin.", "The remaining notes are on the crystal's structure and ground state.", "DFT often gives a metal weak moments that the real one lacks, so this one's may not be real."]}, "run_times": {"this_property": ["r²SCAN single point with band energies, 6 runs (13 atoms, 648 k-points, spin-polarised): from 41 s (bands at 181 k-points) to 98 s (bands at 320 k-points) on 16 vCPUs (Intel Xeon), summing to 6.8 min.", "BoltzTraP2, band interpolation and Boltzmann transport, 3 runs (13 atoms, 17 bands): from 5 s (96 irreducible k-points) to 8 s (527 irreducible k-points) on 4 vCPUs (AMD EPYC), summing to 19 s.", "Together these used 1.8 vCPU-hours."]}}